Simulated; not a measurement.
{"formula": "AuAlSe2", "space_group": "P4_2/m", "property": "Seebeck coefficient against doping and temperature", "of": {"carriers": "electrons"}, "method": {"name": "Boltzmann equation at a constant relaxation time, on HSE06's bands with spin–orbit coupling", "program": "The DFT code and BoltzTraP2 26.3.1", "known_error": "In our only tests with gaps over 1 eV in r²SCAN, on three oxides and TiCoSb, whose gaps reach 2.2 eV, it fell short of all 14 measured coefficients, typically by a third. Our tests had bands that were fitted to HSE06's levels at fewer k-points."}, "notes": ["Each mass is that of one parabolic band with as many electrons and the same conductivity or Seebeck coefficient.", "The values without an axis are for grains of all orientations side by side.", "While one sign of carrier conducts, the coefficient depends on how the relaxation time changes with energy, and not on its length. The second set of values has scattering in proportion to the density of states, which in doped crystals missed measurements by more, nearly always falling short, and sometimes had the wrong sign.", "Doping only moves the Fermi level in the static crystal's bands, which is crude at 10²¹ per cm³. Phonon drag and polarons are left out, and whether the crystal can be so doped or so heated isn't calculated.", "The remaining notes are on the crystal's structure and ground state.", "The gap in r²SCAN+rVV10 is typically 20 to 30% too narrow, by our tests.", "With spin–orbit coupling a gap in r²SCAN+rVV10 is usually too narrow, so it needn't be nearer the real one than the gap without."], "caution": "Some of these results are doubtful; see the notes after them.", "structure": {"cell": {"a": 5.921, "c": 6.271}, "sites": [["Au", "2c", 0, 0.5, 0], ["Al", "2e", 0, 0, 0.25], ["Se", "4j", 0.2571, 0.18, 0]], "relaxed_in": "r²SCAN+rVV10", "starting_structure": "a calculated one from the Open Quantum Materials Database"}, "values": {"net_doping_per_cm3": [1e+18, 1e+19, 1e+20, 1e+21], "seebeck_coefficient_microvolt_per_K": {"300 K": [-556, -360, -179, -60], "600 K": [-658, -460, -268, -108], "900 K": [-716, -517, -322, -144]}, "seebeck_coefficient_with_scattering_by_density_of_states_microvolt_per_K": {"300 K": [-483, -288, -122, -38], "600 K": [-599, -402, -215, -77], "900 K": [-662, -464, -271, -107]}, "seebeck_coefficient_by_axis_microvolt_per_K": {"a": {"300 K": [-563, -367, -184, -54], "600 K": [-657, -459, -265, -100], "900 K": [-710, -512, -316, -137]}, "c": {"300 K": [-533, -337, -159, -79], "600 K": [-662, -464, -276, -131], "900 K": [-734, -536, -342, -166]}}, "conductivity_over_relaxation_time_1e18_per_ohm_m_s": {"300 K": [0.044, 0.43, 4.0, 32], "600 K": [0.037, 0.37, 3.6, 32], "900 K": [0.034, 0.34, 3.4, 32]}, "conductivity_over_relaxation_time_by_axis_1e18_per_ohm_m_s": {"a": {"300 K": [0.05, 0.49, 4.7, 37], "600 K": [0.043, 0.43, 4.2, 37], "900 K": [0.04, 0.4, 3.9, 36]}, "c": {"300 K": [0.031, 0.31, 2.6, 22], "600 K": [0.024, 0.24, 2.3, 24], "900 K": [0.024, 0.24, 2.3, 25]}}, "fermi_level_above_the_conduction_band_bottom_eV": {"300 K": [-0.1, -0.04, 0.03, 0.19], "600 K": [-0.26, -0.15, -0.02, 0.18], "900 K": [-0.45, -0.27, -0.08, 0.16]}, "conductivity_mass_in_electron_masses": {"300 K": [0.65, 0.65, 0.71, 0.88], "600 K": [0.77, 0.77, 0.79, 0.87], "900 K": [0.82, 0.82, 0.83, 0.88]}, "seebeck_mass_in_electron_masses": {"300 K": [1.6, 1.6, 1.7, 2.0], "600 K": [1.8, 1.8, 1.8, 2.0], "900 K": [1.9, 1.9, 1.9, 1.9]}, "highest_power_factor_over_relaxation_time_1e10_W_per_m_K2_s": {"300 K": 13, "600 K": 38, "900 K": 67}, "doping_at_that_power_factor_per_cm3": {"300 K": 2e+20, "600 K": 8e+20, "900 K": 1e+21}, "seebeck_coefficient_at_that_power_factor_microvolt_per_K": {"300 K": -142, "600 K": -118, "900 K": -144}, "gap_of_these_bands_eV": 3.31}, "ground_state": {"method": "r²SCAN+rVV10", "program": "dft", "energy_above_hull_meV_per_atom": 66, "magnetic_order": "none"}, "notes_on_the_results": {"notes": ["HSE06's levels were calculated at every k-point. A rough fit to them, from r²SCAN's bands, served only to choose the first of those k-points.", "The bands have a gap of 3.31 eV, against a gap of 2.79 eV in r²SCAN with spin–orbit coupling.", "Within 0.3 eV of their bottom, the conduction bands have minima at a point near k = (0.05, 0.15, 0) (4 valleys) and at a point near k = (0.05, 0.13, 0.12) (8 valleys, 0.16 eV higher). Here k is in the reciprocal axes of the conventional cell. Valleys with a barrier of under 15 meV between them count as one. Where two bands cross, the interpolation can make the crossing look like a valley.", "The sums count the calculated bands' states within 1.2 eV of the band edges, with BoltzTraP2's limit on the Fermi function's argument (fd._FD_XMAX) set to 60. For the second set, our script finds the mean squared velocity at each energy in bins of 0.005 meV, on up to eight randomly shifted k-meshes.", "BoltzTraP2 interpolated the bands from 395 k-points that symmetry leaves distinct, and misses further points near the edges by about 1 meV. As a check, the sums were repeated with those further points in the interpolation, with other random shifts. That changes the given tables of Seebeck coefficients and conductivities by 1% or less, with a coefficient's size taken as at least 86 μV/K and at most 500.", "The highest power factor is sought among the dopings of 10¹⁷ to 10²¹ per cm³ that give the coefficient the carriers' own sign, and leave the Fermi level within 0.5 eV of the gap. At 900 K it is still rising at one of those limits.", "The remaining notes are on the crystal's structure and ground state.", "Another structure of this formula, one built by analogy with a form of AuAlTe₂, in space group Ibam, lies 65 meV per atom below the crystal."]}, "run_times": {"this_property": ["r²SCAN single point, 2 runs (8 atoms): 6 s (48 k-points) and 10 s (200 k-points) on 4 vCPUs (AMD EPYC).", "r²SCAN single point with band energies, 5 runs (8 atoms, 48 k-points): from 8 s (bands at 25 k-points) to 13 s (bands at 63 k-points) on 4 vCPUs (AMD EPYC), summing to 48 s.", "r²SCAN+SOC single point with band energies, 5 runs (8 atoms, 48 k-points): from 18 s (bands at 35 k-points) to 37 s (bands at 109 k-points) on 16 vCPUs (Intel Xeon), summing to 2.6 min.", "r²SCAN+SOC single point with band energies, 2 runs (8 atoms, 48 k-points): 29 s (bands at 6 k-points) and 37 s (bands at 8 k-points) on 4 vCPUs (Intel Xeon).", "Gaussian-process model of a hybrid's correction to the bands, 4 runs: 1 to 2 s each on 4 vCPUs (AMD EPYC), summing to 7 s.", "HSE06+SOC single point with band energies, 3 runs (8 atoms, 3×3×3 k-mesh, light settings): from 51 s (bands at 12 k-points) to 2.3 min (bands at 18 k-points) on 16 vCPUs, summing to 4.7 min.", "HSE06+SOC single point with band energies, 5 runs (8 atoms, 3×3×3 k-mesh, light settings): from 2.5 min (bands at 14 k-points) to 23 min (bands at 106 k-points) on 16 vCPUs (Intel Xeon), summing to 67 min.", "BoltzTraP2, band interpolation and Boltzmann transport, 2 runs (8 atoms, 11 bands): 16 s (435 irreducible k-points) and 19 s (395 irreducible k-points) on 4 vCPUs.", "BoltzTraP2, band interpolation and search for valleys (8 atoms, 11 bands, 395 irreducible k-points): 5 s on 4 vCPUs (Intel Xeon).", "Together these used 20 vCPU-hours."]}}